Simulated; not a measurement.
{"series": "A metal's adatom takes a ligand from the terrace and desorbs (the metal and its face: Al on NiAl(110); the element that it takes: Cl; the atoms of that element that it already has: 1; its other ligands, which are O atoms: 0)", "what_changes": "the atoms of that element on the cell's terrace", "about": "These values are gathered from the members' own records, and the series may have further members that aren't given here. A pair of members is compared in the methods that have both. The methods disagree on it if two put it in opposite orders, each by more than any stated margin, and it's otherwise too close to tell if one is within that margin. Signs are counted likewise. A percentage is null where the mean size is within the margin. Agreement between methods doesn't show that they're right.", "quantities": [{"quantity": "the barrier to the ligand's uptake, from the lowest earlier minimum, in eV", "methods_and_checks": ["Plane-wave PAW DFT on slabs in the DFT code, with no zero-point terms. A learned potential proposed the structures, r²SCAN+rVV10 converged them, and any other method is a single point on those. This sort of step hasn't been checked against measurements. In a related check of 14 measured bonds of H, O, Cl and I atoms to metals, r²SCAN+rVV10 overbound by a mean 12% (28% in the four with a halogen), where RPBE erred by 5%. RPBE has no dispersion term, so can put a state that dispersion binds, as it does a large adsorbed molecule, far too high. The methods' agreement is therefore also counted without it. Each member's path starts from just one arrangement. So a difference of several tenths of an eV, or as much as a barrier itself, may only reflect the side from which the ligand comes, or a missed path."], "members": [{"member": "1", "note": "Its own record lists a doubt. The barrier counts from before a move of 2.9 Å to the path's start, whose own saddle wasn't located. ", "r²SCAN+rVV10": 0.13, "rev-vdW-DF2": 0.06, "RPBE": 0.02}, {"member": "4", "note": "Its own record lists a doubt. The barrier counts from before a move of 3.1 Å to the path's start, whose own saddle wasn't located. ", "r²SCAN+rVV10": 0.23, "rev-vdW-DF2": 0.21, "RPBE": 0.24}, {"member": "6", "note": "Its own record lists a doubt. Its path ends 0.40 eV above the lowest adsorbed product found.", "r²SCAN+rVV10": 0.11, "rev-vdW-DF2": 0.07, "RPBE": 0.02}], "agreement": {"margin": 0.03, "all methods but RPBE": {"on_each_member's_sign": {"agree": 3, "disagree": 0}, "on_each_pair's_order": {"agree": 2, "disagree": 0, "too_close_to_tell": 1}}, "all methods": {"on_each_member's_sign": {"agree": 1, "disagree": 0, "too_close_to_tell": 2}, "on_each_pair's_order": {"agree": 2, "disagree": 0, "too_close_to_tell": 1}}, "rev-vdW-DF2 against r²SCAN+rVV10": {"on_each_member's_sign": {"agree": 3, "disagree": 0}, "on_each_pair's_order": {"agree": 2, "disagree": 0, "too_close_to_tell": 1}, "mean_difference": -0.0433, "mean_absolute_difference_as_percent_of_the_mean_size": 27.7, "mean_absolute_difference_in_changes_between_members_as_percent_of_their_mean_size": 41.7}, "RPBE against r²SCAN+rVV10": {"on_each_member's_sign": {"agree": 1, "disagree": 0, "too_close_to_tell": 2}, "on_each_pair's_order": {"agree": 2, "disagree": 0, "too_close_to_tell": 1}, "mean_difference": -0.0633, "mean_absolute_difference_as_percent_of_the_mean_size": 44.7, "mean_absolute_difference_in_changes_between_members_as_percent_of_their_mean_size": 100.0}}}, {"quantity": "the reaction energy of the ligand's uptake, to the lowest adsorbed product found, in eV", "methods_and_checks": ["Plane-wave PAW DFT on slabs in the DFT code, with no zero-point terms. A learned potential proposed the structures, r²SCAN+rVV10 converged them, and any other method is a single point on those. This sort of step hasn't been checked against measurements. In a related check of 14 measured bonds of H, O, Cl and I atoms to metals, r²SCAN+rVV10 overbound by a mean 12% (28% in the four with a halogen), where RPBE erred by 5%. RPBE has no dispersion term, so can put a state that dispersion binds, as it does a large adsorbed molecule, far too high. The methods' agreement is therefore also counted without it."], "members": [{"member": "1", "note": "Its own record lists a doubt.", "r²SCAN+rVV10": -0.33, "rev-vdW-DF2": -0.43, "RPBE": -0.55}, {"member": "4", "note": "Its own record lists a doubt.", "r²SCAN+rVV10": -0.28, "rev-vdW-DF2": -0.3}, {"member": "6", "note": "Its own record lists a doubt.", "r²SCAN+rVV10": -0.54, "rev-vdW-DF2": -0.47, "RPBE": -0.48}]}, {"quantity": "the desorption energy of the lowest adsorbed product found, in eV", "methods_and_checks": ["Plane-wave PAW DFT on slabs in the DFT code, with no zero-point terms. A learned potential proposed the structures, r²SCAN+rVV10 converged them, and any other method is a single point on those. This sort of step hasn't been checked against measurements. In a related check of 14 measured bonds of H, O, Cl and I atoms to metals, r²SCAN+rVV10 overbound by a mean 12% (28% in the four with a halogen), where RPBE erred by 5%. RPBE has no dispersion term, so can put a state that dispersion binds, as it does a large adsorbed molecule, far too high. The methods' agreement is therefore also counted without it."], "members": [{"member": "1", "note": "Its own record lists a doubt.", "r²SCAN+rVV10": 3.19, "rev-vdW-DF2": 2.93, "RPBE": 2.25}, {"member": "4", "note": "Its own record lists a doubt.", "r²SCAN+rVV10": 3.38, "rev-vdW-DF2": 3.1, "RPBE": 2.33}, {"member": "6", "note": "Its own record lists a doubt.", "r²SCAN+rVV10": 3.54, "rev-vdW-DF2": 3.16, "RPBE": 2.16}], "agreement": {"margin": 0.03, "all methods but RPBE": {"on_each_member's_sign": {"agree": 3, "disagree": 0}, "on_each_pair's_order": {"agree": 3, "disagree": 0}}, "all methods": {"on_each_member's_sign": {"agree": 3, "disagree": 0}, "on_each_pair's_order": {"agree": 1, "disagree": 2}}, "rev-vdW-DF2 against r²SCAN+rVV10": {"on_each_member's_sign": {"agree": 3, "disagree": 0}, "on_each_pair's_order": {"agree": 3, "disagree": 0}, "mean_difference": -0.307, "mean_absolute_difference_as_percent_of_the_mean_size": 9.1, "mean_absolute_difference_in_changes_between_members_as_percent_of_their_mean_size": 34.3}, "RPBE against r²SCAN+rVV10": {"on_each_member's_sign": {"agree": 3, "disagree": 0}, "on_each_pair's_order": {"agree": 1, "disagree": 2}, "mean_difference": -1.12, "mean_absolute_difference_as_percent_of_the_mean_size": 33.3, "mean_absolute_difference_in_changes_between_members_as_percent_of_their_mean_size": 125.7}}}, {"quantity": "the reaction energy, to the product in the gas, in eV", "methods_and_checks": ["Plane-wave PAW DFT on slabs in the DFT code, with no zero-point terms. A learned potential proposed the structures, r²SCAN+rVV10 converged them, and any other method is a single point on those. This sort of step hasn't been checked against measurements. In a related check of 14 measured bonds of H, O, Cl and I atoms to metals, r²SCAN+rVV10 overbound by a mean 12% (28% in the four with a halogen), where RPBE erred by 5%. RPBE has no dispersion term, so can put a state that dispersion binds, as it does a large adsorbed molecule, far too high. The methods' agreement is therefore also counted without it."], "members": [{"member": "1", "note": "Its own record lists a doubt.", "r²SCAN+rVV10": 2.86, "rev-vdW-DF2": 2.5, "RPBE": 1.7}, {"member": "4", "note": "Its own record lists a doubt.", "r²SCAN+rVV10": 3.1, "rev-vdW-DF2": 2.8, "RPBE": 2.01}, {"member": "6", "note": "Its own record lists a doubt.", "r²SCAN+rVV10": 3.01, "rev-vdW-DF2": 2.68, "RPBE": 1.68}], "agreement": {"margin": 0.03, "all methods but RPBE": {"on_each_member's_sign": {"agree": 3, "disagree": 0}, "on_each_pair's_order": {"agree": 3, "disagree": 0}}, "all methods": {"on_each_member's_sign": {"agree": 3, "disagree": 0}, "on_each_pair's_order": {"agree": 2, "disagree": 0, "too_close_to_tell": 1}}, "rev-vdW-DF2 against r²SCAN+rVV10": {"on_each_member's_sign": {"agree": 3, "disagree": 0}, "on_each_pair's_order": {"agree": 3, "disagree": 0}, "mean_difference": -0.33, "mean_absolute_difference_as_percent_of_the_mean_size": 11.0, "mean_absolute_difference_in_changes_between_members_as_percent_of_their_mean_size": 25.0}, "RPBE against r²SCAN+rVV10": {"on_each_member's_sign": {"agree": 3, "disagree": 0}, "on_each_pair's_order": {"agree": 2, "disagree": 0, "too_close_to_tell": 1}, "mean_difference": -1.19, "mean_absolute_difference_as_percent_of_the_mean_size": 39.9, "mean_absolute_difference_in_changes_between_members_as_percent_of_their_mean_size": 100.0}}}]}